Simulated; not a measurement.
{"formula": "SrMgAl", "space_group": "C2/m", "property": "electric field gradients and quadrupole couplings", "method": {"name": "r²SCAN", "program": "dft", "known_error": "In our tests on 74 crystals, 83 quadrupole couplings of various elements lay typically 10% from the measured ones, and within 25% four times in five, though small ones can be far off."}, "notes": ["The gradients are for atoms at rest. Vzz is the tensor's principal value of largest size. A coupling is the size of eQVzz/h, for the isotope's tabulated quadrupole moment Q (Stone, IAEA, INDC(NDS)-0833, 2021)."], "caution": "Some of these results are doubtful; see the notes after them.", "values": {"sites": {"Sr": {"Vzz_1e21_V_per_m2": 3.7, "asymmetry": 0.43, "isotope": "87Sr", "quadrupole_coupling_size_MHz": 27.3, "highest_NQR_line_MHz": 4.48}, "Mg": {"Vzz_1e21_V_per_m2": 0.39, "asymmetry": 0.44, "isotope": "25Mg", "quadrupole_coupling_size_MHz": 1.87, "highest_NQR_line_MHz": 0.541}, "Al": {"Vzz_1e21_V_per_m2": 0.95, "asymmetry": 0.39, "Vzz_axis": "along c", "isotope": "27Al", "quadrupole_coupling_size_MHz": 3.37, "highest_NQR_line_MHz": 0.983}}}, "structure": {"cell": {"a": 11.772, "b": 4.954, "c": 8.137, "beta": 132.91}, "sites": [["Sr", "4i", 0.0564, 0, 0.3067], ["Mg", "4i", 0.3211, 0, 0.9078], ["Al", "4i", 0.3519, 0, 0.3058]], "relaxed_in": "r²SCAN", "starting_structure": "a calculated one from the Alexandria database"}, "ground_state": {"method": "r²SCAN", "program": "dft", "energy_above_hull_meV_per_atom": 39, "magnetic_order": "none"}, "notes_on_the_results": {"notes": ["By Löwdin's projections, Al's p orbital along the axis of Vzz holds 0.93 electrons, and the two across it 0.96 each on average. These counts move charge from anions to cations, so they compare only between sites with like neighbours, and to about 0.03 electron. In our tests an imbalance of under 0.2 electron followed the gradient poorly.", "At Sr and Mg, a coarser mesh of k-points may change the gradient by up to a quarter, or by 0.04 × 10²¹ V/m² where it is small."]}, "run_times": {"this_property": ["r²SCAN single point with electric field gradients, 2 runs (6 atoms): 5 s (1,176 k-points) and 15 s (2,400 k-points) on 16 vCPUs.", "r²SCAN single point (6 atoms, 540 k-points): 36 s on 4 vCPUs (Intel Xeon).", "Together these used 7.7 vCPU-minutes."]}}